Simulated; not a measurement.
{"material": "amorphous Sr₀.₈Ca₀.₂O₁ on 4H-SiC", "family": "amorphous insulators on GaN and silicon carbide", "design": {"channel": "4H-SiC", "host": "Sr", "guest": "Ca", "share": 0.2, "nitrogen": 0}, "what": "one periodic stack of amorphous Sr₀.₈Ca₀.₂O₁ and 4H-SiC(0001), with two interfaces", "formula": "Ca10Sr40C120H24O62Si120", "method": "Quenched from the melt with the learned potential PET-MAD, and partly relaxed in r²SCAN with the channel's inner planes held. The barriers use this stack's line-up, HSE06 edges for the channel, and dielectric-dependent PBE0 edges for the vibrating glass. The channel is two mirrored halves, whose backs are capped with hydrogen and face each other across a gap.", "check_against_measurements": {"summary": "Barriers for holes were compared with 18 photoemission values from three groups, mostly of simple oxides on GaN. A change of insulator within one group's values was 0.63 eV off, against 1.03 eV for predicting no change, but among the metal oxides alone it was hardly better than predicting no change. Barriers for electrons failed the same check (1.6 eV off, no better than no change), and oxynitrides, the interface's own dipole and the other properties are unchecked.", "properties": {"barrier for holes": {"bar": "missed, with an error in a change of 0.63 eV, where 0.5 was allowed and predicting no change gives 1.03", "least_change_taken_as_resolved": "0.65 eV"}}, "failed": {"barrier for electrons": "an error in a change of 1.63 eV, against a bar of 0.50 and 1.60 for predicting no change"}}, "known_limit": "Against 12 measured cases on GaN and SiC, ten of this method's conduction edges were within about 0.8 eV, as often high as low. MgO's was about 3 eV too low, and that of an oxide of Al and Ti 1.5 eV too high. So a change in the barrier for electrons between insulators was no better than predicting none.", "caveats": ["By our own rule, a cell is partly crystallised if its cations' strongest Bragg peak is over half a perfect crystal's. Glassy ones have 0.15 to 0.4 of it, and some lie between.", "The hybrid's gaps of these glasses can miss those of real films by about 2 eV either way. Silica's is 9.9 eV against a measured 8.9 (Afanas'ev and Stesmans, 2000), and MgO's barriers on GaN are 2.3 eV for holes and 0.1 for electrons, against a measured 1.2 and 2.8 (Supardan and colleagues, 2019)."], "quench_ps": 13.8, "partly_crystallised": false, "strongest_bragg_peak_of_the_cations": 0.219, "barriers_ev": {"electrons": -0.902, "holes": 2.015}, "r2scan_gap_at_one_k_point_ev": 1.071, "largest_force_left_ev_angstrom": 0.097, "structure_from_learned_potential": {"lattice_angstrom": [[9.228, 5.328, 0.0], [-9.228, 5.328, 0.0], [0.0, 0.0, 55.686]], "sites_fractional": [["Si", 0.9992, 0.5003, 0.4926], ["Si", 0.1682, 0.837, 0.4938], ["Si", 0.0029, 0.0034, 0.4931], ["Si", 0.1664, 0.337, 0.4926], ["Si", 0.3314, 0.6677, 0.4838], ["Si", 0.3365, 0.1702, 0.4935], ["Si", 0.4999, 0.5042, 0.4923], ["Si", 0.6688, 0.8352, 0.4928], ["Si", 0.4977, 0.9997, 0.4932], ["Si", 0.6666, 0.3326, 0.4925], ["Si", 0.8319, 0.6657, 0.4943], ["Si", 0.8364, 0.1674, 0.4931], ["C", 0.1649, 0.6691, 0.4805], ["C", 0.3336, 0.0018, 0.4814], ["C", 0.1693, 0.1707, 0.4815], ["C", 0.3324, 0.5006, 0.4799], ["C", 0.5007, 0.8348, 0.4807], ["C", 0.5008, 0.3364, 0.4812], ["C", 0.668, 0.6686, 0.4812], ["C", 0.8346, 0.0009, 0.4811], ["C", 0.6665, 0.1645, 0.4814], ["C", 0.8333, 0.5012, 0.4814], ["C", 0.9999, 0.8332, 0.482], ["C", 0.0003, 0.3349, 0.4808], ["Si", 0.1651, 0.6672, 0.4462], ["Si", 0.3332, 0.001, 0.4475], ["Si", 0.1668, 0.1669, 0.4475], ["Si", 0.3331, 0.4987, 0.4459], ["Si", 0.5014, 0.8349, 0.4463], ["Si", 0.5003, 0.3337, 0.4473], ["Si", 0.668, 0.6671, 0.4474], ["Si", 0.834, 0.0001, 0.4474], ["Si", 0.6666, 0.1665, 0.4475], ["Si", 0.8328, 0.5001, 0.4475], ["Si", 0.9997, 0.8334, 0.4478], ["Si", 0.9992, 0.3328, 0.4472], ["C", 0.1667, 0.5, 0.4357], ["C", 0.3333, 0.8333, 0.4357], ["C", 0.1667, 1.0, 0.4357], ["C", 0.3333, 0.3333, 0.4357], ["C", 0.5, 0.6667, 0.4357], ["C", 0.5, 0.1667, 0.4357], ["C", 0.6667, 0.5, 0.4357], ["C", 0.8333, 0.8333, 0.4357], ["C", 0.6667, 1.0, 0.4357], ["C", 0.8333, 0.3333, 0.4357], ["C", 0.0, 0.6667, 0.4357], ["C", 0.0, 0.1667, 0.4357], ["Si", 0.1667, 0.5, 0.4017], ["Si", 0.3333, 0.8333, 0.4017], ["Si", 0.1667, 1.0, 0.4017], ["Si", 0.3333, 0.3333, 0.4017], ["Si", 0.5, 0.6667, 0.4017], ["Si", 0.5, 0.1667, 0.4017], ["Si", 0.6667, 0.5, 0.4017], ["Si", 0.8333, 0.8333, 0.4017], ["Si", 0.6667, 1.0, 0.4017], ["Si", 0.8333, 0.3333, 0.4017], ["Si", 0.0, 0.6667, 0.4017], ["Si", 0.0, 0.1667, 0.4017], ["C", 0.1667, 0.6667, 0.3904], ["C", 0.3333, 0.0, 0.3904], ["C", 0.1667, 0.1667, 0.3904], ["C", 0.3333, 0.5, 0.3904], ["C", 0.5, 0.8333, 0.3904], ["C", 0.5, 0.3333, 0.3904], ["C", 0.6667, 0.6667, 0.3904], ["C", 0.8333, 0.0, 0.3904], ["C", 0.6667, 0.1667, 0.3904], ["C", 0.8333, 0.5, 0.3904], ["C", 0.0, 0.8333, 0.3904], ["C", 0.0, 0.3333, 0.3904], ["Si", 0.1667, 0.6667, 0.3565], ["Si", 0.3333, 0.0, 0.3565], ["Si", 0.1667, 0.1667, 0.3565], ["Si", 0.3333, 0.5, 0.3565], ["Si", 0.5, 0.8333, 0.3565], ["Si", 0.5, 0.3333, 0.3565], ["Si", 0.6667, 0.6667, 0.3565], ["Si", 0.8333, 0.0, 0.3565], ["Si", 0.6667, 0.1667, 0.3565], ["Si", 0.8333, 0.5, 0.3565], ["Si", 0.0, 0.8333, 0.3565], ["Si", 0.0, 0.3333, 0.3565], ["C", 1.0, 0.5, 0.3453], ["C", 0.1667, 0.8333, 0.3453], ["C", 0.0, 0.0, 0.3453], ["C", 0.1667, 0.3333, 0.3453], ["C", 0.3333, 0.6667, 0.3453], ["C", 0.3333, 0.1667, 0.3453], ["C", 0.5, 0.5, 0.3453], ["C", 0.6667, 0.8333, 0.3453], ["C", 0.5, 1.0, 0.3453], ["C", 0.6667, 0.3333, 0.3453], ["C", 0.8333, 0.6667, 0.3453], ["C", 0.8333, 0.1667, 0.3453], ["Si", 1.0, 0.5, 0.3113], ["Si", 0.1667, 0.8333, 0.3113], ["Si", 0.0, 0.0, 0.3113], ["Si", 0.1667, 0.3333, 0.3113], ["Si", 0.3333, 0.6667, 0.3113], ["Si", 0.3333, 0.1667, 0.3113], ["Si", 0.5, 0.5, 0.3113], ["Si", 0.6667, 0.8333, 0.3113], ["Si", 0.5, 1.0, 0.3113], ["Si", 0.6667, 0.3333, 0.3113], ["Si", 0.8333, 0.6667, 0.3113], ["Si", 0.8333, 0.1667, 0.3113], ["C", 0.1667, 0.6667, 0.2999], ["C", 0.3333, 0.0, 0.2999], ["C", 0.1667, 0.1667, 0.2999], ["C", 0.3333, 0.5, 0.2999], ["C", 0.5, 0.8333, 0.2999], ["C", 0.5, 0.3333, 0.2999], ["C", 0.6667, 0.6667, 0.2999], ["C", 0.8333, 0.0, 0.2999], ["C", 0.6667, 0.1667, 0.2999], ["C", 0.8333, 0.5, 0.2999], ["C", 0.0, 0.8333, 0.2999], ["C", 0.0, 0.3333, 0.2999], ["H", 0.1667, 0.6667, 0.2807], ["H", 0.3333, 0.0, 0.2807], ["H", 0.1667, 0.1667, 0.2807], ["H", 0.3333, 0.5, 0.2807], ["H", 0.5, 0.8333, 0.2807], ["H", 0.5, 0.3333, 0.2807], ["H", 0.6667, 0.6667, 0.2807], ["H", 0.8333, 0.0, 0.2807], ["H", 0.6667, 0.1667, 0.2807], ["H", 0.8333, 0.5, 0.2807], ["H", 0.0, 0.8333, 0.2807], ["H", 0.0, 0.3333, 0.2807], ["Si", 0.0008, 0.5, 0.0072], ["Si", 0.1639, 0.8297, 0.9993], ["Si", 0.9997, 0.0035, 0.0083], ["Si", 0.173, 0.3413, 0.9989], ["Si", 0.3376, 0.6703, 0.9985], ["Si", 0.3233, 0.1547, 0.9982], ["Si", 0.4994, 0.4989, 0.9962], ["Si", 0.6698, 0.8312, 0.9971], ["Si", 0.5046, 0.0009, 0.9993], ["Si", 0.6664, 0.3308, 0.9967], ["Si", 0.8286, 0.6659, 0.999], ["Si", 0.8345, 0.1688, 0.9989], ["C", 0.1681, 0.6673, 0.0118], ["C", 0.3313, 0.9948, 0.0109], ["C", 0.1675, 0.1711, 0.0118], ["C", 0.3374, 0.5034, 0.0106], ["C", 0.5047, 0.834, 0.0106], ["C", 0.4964, 0.3285, 0.0086], ["C", 0.6643, 0.6638, 0.0105], ["C", 0.8311, 0.0008, 0.0114], ["C", 0.6698, 0.1697, 0.0109], ["C", 0.8322, 0.5001, 0.0107], ["C", 0.9986, 0.8338, 0.0112], ["C", 0.0022, 0.3333, 0.0115], ["Si", 0.1686, 0.6679, 0.0459], ["Si", 0.3337, 0.9995, 0.0447], ["Si", 0.1686, 0.1689, 0.0459], ["Si", 0.3355, 0.5014, 0.0444], ["Si", 0.5012, 0.8328, 0.0444], ["Si", 0.4994, 0.3322, 0.0436], ["Si", 0.6647, 0.6655, 0.0443], ["Si", 0.8308, 0.9995, 0.0457], ["Si", 0.6666, 0.1674, 0.0446], ["Si", 0.8313, 0.4993, 0.0454], ["Si", 0.9997, 0.8327, 0.0458], ["Si", 0.0005, 0.3328, 0.0458], ["C", 0.1667, 0.5, 0.0564], ["C", 0.3333, 0.8333, 0.0564], ["C", 0.1667, 1.0, 0.0564], ["C", 0.3333, 0.3333, 0.0564], ["C", 0.5, 0.6667, 0.0564], ["C", 0.5, 0.1667, 0.0564], ["C", 0.6667, 0.5, 0.0564], ["C", 0.8333, 0.8333, 0.0564], ["C", 0.6667, 1.0, 0.0564], ["C", 0.8333, 0.3333, 0.0564], ["C", 0.0, 0.6667, 0.0564], ["C", 0.0, 0.1667, 0.0564], ["Si", 0.1667, 0.5, 0.0904], ["Si", 0.3333, 0.8333, 0.0904], ["Si", 0.1667, 1.0, 0.0904], ["Si", 0.3333, 0.3333, 0.0904], ["Si", 0.5, 0.6667, 0.0904], ["Si", 0.5, 0.1667, 0.0904], ["Si", 0.6667, 0.5, 0.0904], ["Si", 0.8333, 0.8333, 0.0904], ["Si", 0.6667, 1.0, 0.0904], ["Si", 0.8333, 0.3333, 0.0904], ["Si", 0.0, 0.6667, 0.0904], ["Si", 0.0, 0.1667, 0.0904], ["C", 0.1667, 0.6667, 0.1018], ["C", 0.3333, 0.0, 0.1018], ["C", 0.1667, 0.1667, 0.1018], ["C", 0.3333, 0.5, 0.1018], ["C", 0.5, 0.8333, 0.1018], ["C", 0.5, 0.3333, 0.1018], ["C", 0.6667, 0.6667, 0.1018], ["C", 0.8333, 0.0, 0.1018], ["C", 0.6667, 0.1667, 0.1018], ["C", 0.8333, 0.5, 0.1018], ["C", 0.0, 0.8333, 0.1018], ["C", 0.0, 0.3333, 0.1018], ["Si", 0.1667, 0.6667, 0.1357], ["Si", 0.3333, 0.0, 0.1357], ["Si", 0.1667, 0.1667, 0.1357], ["Si", 0.3333, 0.5, 0.1357], ["Si", 0.5, 0.8333, 0.1357], ["Si", 0.5, 0.3333, 0.1357], ["Si", 0.6667, 0.6667, 0.1357], ["Si", 0.8333, 0.0, 0.1357], ["Si", 0.6667, 0.1667, 0.1357], ["Si", 0.8333, 0.5, 0.1357], ["Si", 0.0, 0.8333, 0.1357], ["Si", 0.0, 0.3333, 0.1357], ["C", 1.0, 0.5, 0.1469], ["C", 0.1667, 0.8333, 0.1469], ["C", 0.0, 0.0, 0.1469], ["C", 0.1667, 0.3333, 0.1469], ["C", 0.3333, 0.6667, 0.1469], ["C", 0.3333, 0.1667, 0.1469], ["C", 0.5, 0.5, 0.1469], ["C", 0.6667, 0.8333, 0.1469], ["C", 0.5, 1.0, 0.1469], ["C", 0.6667, 0.3333, 0.1469], ["C", 0.8333, 0.6667, 0.1469], ["C", 0.8333, 0.1667, 0.1469], ["Si", 1.0, 0.5, 0.1809], ["Si", 0.1667, 0.8333, 0.1809], ["Si", 0.0, 0.0, 0.1809], ["Si", 0.1667, 0.3333, 0.1809], ["Si", 0.3333, 0.6667, 0.1809], ["Si", 0.3333, 0.1667, 0.1809], ["Si", 0.5, 0.5, 0.1809], ["Si", 0.6667, 0.8333, 0.1809], ["Si", 0.5, 1.0, 0.1809], ["Si", 0.6667, 0.3333, 0.1809], ["Si", 0.8333, 0.6667, 0.1809], ["Si", 0.8333, 0.1667, 0.1809], ["C", 0.1667, 0.6667, 0.1922], ["C", 0.3333, 0.0, 0.1922], ["C", 0.1667, 0.1667, 0.1922], ["C", 0.3333, 0.5, 0.1922], ["C", 0.5, 0.8333, 0.1922], ["C", 0.5, 0.3333, 0.1922], ["C", 0.6667, 0.6667, 0.1922], ["C", 0.8333, 0.0, 0.1922], ["C", 0.6667, 0.1667, 0.1922], ["C", 0.8333, 0.5, 0.1922], ["C", 0.0, 0.8333, 0.1922], ["C", 0.0, 0.3333, 0.1922], ["H", 0.1667, 0.6667, 0.2114], ["H", 0.3333, 0.0, 0.2114], ["H", 0.1667, 0.1667, 0.2114], ["H", 0.3333, 0.5, 0.2114], ["H", 0.5, 0.8333, 0.2114], ["H", 0.5, 0.3333, 0.2114], ["H", 0.6667, 0.6667, 0.2114], ["H", 0.8333, 0.0, 0.2114], ["H", 0.6667, 0.1667, 0.2114], ["H", 0.8333, 0.5, 0.2114], ["H", 0.0, 0.8333, 0.2114], ["H", 0.0, 0.3333, 0.2114], ["O", 0.5489, 0.0239, 0.5794], ["Sr", 0.2877, 0.6362, 0.8363], ["O", 0.6575, 0.8357, 0.5216], ["Sr", 0.799, 0.0739, 0.5914], ["O", 0.1151, 0.7617, 0.6877], ["Sr", 0.8025, 0.7491, 0.6083], ["O", 0.2239, 0.3149, 0.9155], ["O", 0.8266, 0.3645, 0.5717], ["O", 0.8525, 0.1746, 0.9706], ["O", 0.5329, 0.6239, 0.9062], ["O", 0.3715, 0.5847, 0.6829], ["O", 0.9912, 0.8722, 0.5748], ["Sr", 0.0192, 0.4341, 0.6019], ["O", 0.3839, 0.7707, 0.6348], ["O", 0.174, 0.8299, 0.5227], ["O", 0.1199, 0.8028, 0.8665], ["Sr", 0.3569, 0.9636, 0.771], ["Sr", 0.4254, 0.6817, 0.5407], ["Sr", 0.6794, 0.1616, 0.9403], ["O", 0.2152, 0.3139, 0.6308], ["O", 0.3253, 0.6821, 0.9703], ["Sr", 0.4287, 0.3416, 0.6568], ["O", 0.5947, 0.5606, 0.6324], ["O", 0.441, 0.8526, 0.8566], ["Sr", 0.8752, 0.7065, 0.6721], ["Sr", 0.0158, 0.6664, 0.5522], ["O", 0.7513, 0.4525, 0.6923], ["O", 0.3622, 0.0006, 0.7284], ["Ca", 0.5237, 0.1883, 0.7032], ["O", 0.1152, 0.4059, 0.8645], ["O", 0.1995, 0.5786, 0.7337], ["O", 0.394, 0.2524, 0.5781], ["O", 0.6633, 0.3258, 0.5214], ["Sr", 0.152, 0.0063, 0.7086], ["Sr", 0.1494, 0.0937, 0.6005], ["Ca", 0.6742, 0.1619, 0.5437], ["O", 0.2727, 0.1173, 0.9706], ["O", 0.4998, 0.5013, 0.967], ["O", 0.8238, 0.6615, 0.5239], ["Sr", 0.5689, 0.7319, 0.6567], ["O", 0.3422, 0.1716, 0.5227], ["Ca", 0.8331, 0.8492, 0.5448], ["Sr", 0.3284, 0.5542, 0.935], ["O", 0.222, 0.6967, 0.9181], ["O", 0.8825, 0.925, 0.6839], ["O", 0.9033, 0.7106, 0.9218], ["Sr", 0.1728, 0.5488, 0.7757], ["Sr", 0.3526, 0.7951, 0.706], ["O", 0.882, 0.0171, 0.8648], ["Sr", 0.9958, 0.9103, 0.9521], ["Sr", 0.1192, 0.1521, 0.7734], ["Sr", 0.8038, 0.3535, 0.6574], ["Sr", 0.3995, 0.2677, 0.939], ["O", 0.027, 0.9115, 0.6332], ["Sr", 0.6054, 0.2517, 0.6003], ["Sr", 0.596, 0.4467, 0.5478], ["O", 0.2925, 0.1089, 0.7921], ["O", 0.8357, 0.6678, 0.9704], ["Ca", 0.9865, 0.2071, 0.8932], ["O", 0.9213, 0.3442, 0.9189], ["O", 0.2633, 0.1926, 0.8469], ["O", 0.1772, 0.3563, 0.5216], ["O", 0.6858, 0.3437, 0.9679], ["Ca", 0.0093, 0.3546, 0.5461], ["O", 0.0085, 0.0105, 0.5221], ["O", 0.4839, 0.5145, 0.5208], ["O", 0.7289, 0.9112, 0.6249], ["O", 0.0138, 0.5146, 0.5212], ["O", 0.0517, 0.2272, 0.5764], ["Sr", 0.9548, 0.563, 0.9465], ["O", 0.2342, 0.6435, 0.5744], ["Sr", 0.8491, 0.0906, 0.7066], ["Sr", 0.185, 0.4945, 0.6544], ["O", 0.8479, 0.1744, 0.5222], ["Sr", 0.6156, 0.7898, 0.8678], ["Ca", 0.0251, 0.2368, 0.942], ["O", 0.0652, 0.1497, 0.7325], ["Sr", 0.9903, 0.5226, 0.7084], ["O", 0.1362, 0.8047, 0.9708], ["Ca", 0.6808, 0.6725, 0.9395], ["Sr", 0.9738, 0.8855, 0.889], ["Sr", 0.3551, 0.41, 0.8784], ["Ca", 0.4456, 0.7925, 0.5955], ["O", 0.9514, 0.0319, 0.9208], ["O", 0.6984, 0.8383, 0.9688], ["O", 0.0014, 0.3278, 0.6849], ["Sr", 0.4036, 0.462, 0.6001], ["O", 0.4657, 0.565, 0.8426], ["Sr", 0.9597, 0.0819, 0.6487], ["O", 0.5131, 0.0098, 0.9709], ["Sr", 0.2376, 0.3844, 0.7111], ["Sr", 0.0405, 0.557, 0.8893], ["Sr", 0.586, 0.022, 0.6451], ["Ca", 0.3287, 0.8728, 0.9476], ["Sr", 0.3416, 0.901, 0.8903], ["O", 0.4393, 0.0773, 0.9222], ["O", 0.6031, 0.0319, 0.6882], ["Sr", 0.3361, 0.9985, 0.5513], ["O", 0.492, 0.9842, 0.5223], ["O", 0.1787, 0.3484, 0.9705], ["Sr", 0.3942, 0.3565, 0.8164], ["O", 0.5351, 0.2099, 0.6414], ["O", 0.2579, 0.7608, 0.7983], ["O", 0.1809, 0.357, 0.7979], ["O", 0.0017, 0.5633, 0.6381], ["Ca", 0.177, 0.1904, 0.5447], ["Sr", 0.2516, 0.9565, 0.833], ["Sr", 0.049, 0.2046, 0.8382], ["O", 0.5737, 0.6788, 0.5754], ["O", 0.8245, 0.2213, 0.6239], ["O", 0.3395, 0.2286, 0.6944], ["Sr", 0.1771, 0.8091, 0.6435]]}, "structure_after_r2scan": {"lattice_angstrom": [[9.228, 5.328, 0.0], [-9.228, 5.328, 0.0], [0.0, 0.0, 55.686]], "sites_fractional": [["Si", 0.9979, 0.4977, 0.4925], ["Si", 0.1676, 0.8343, 0.4936], ["Si", 0.0041, 0.0024, 0.4929], ["Si", 0.1674, 0.3369, 0.4927], ["Si", 0.3315, 0.6673, 0.4837], ["Si", 0.3361, 0.1681, 0.4931], ["Si", 0.5019, 0.4998, 0.4921], ["Si", 0.6652, 0.8309, 0.4929], ["Si", 0.4989, 0.9997, 0.4927], ["Si", 0.6663, 0.3306, 0.4925], ["Si", 0.8319, 0.6644, 0.4936], ["Si", 0.8366, 0.1662, 0.4931], ["C", 0.1641, 0.6667, 0.4806], ["C", 0.333, 0.9997, 0.4814], ["C", 0.1694, 0.1703, 0.4815], ["C", 0.3343, 0.5006, 0.4804], ["C", 0.5005, 0.8342, 0.4805], ["C", 0.5008, 0.3333, 0.4809], ["C", 0.6675, 0.6665, 0.4811], ["C", 0.8336, 0.9983, 0.4817], ["C", 0.6677, 0.1643, 0.4813], ["C", 0.8328, 0.4995, 0.4813], ["C", 0.0003, 0.8324, 0.4819], ["C", 0.0008, 0.3335, 0.481], ["Si", 0.165, 0.6668, 0.4462], ["Si", 0.333, 0.0006, 0.4474], ["Si", 0.1667, 0.167, 0.4475], ["Si", 0.3334, 0.4989, 0.446], ["Si", 0.5012, 0.8345, 0.4461], ["Si", 0.5005, 0.3332, 0.4472], ["Si", 0.6679, 0.6667, 0.4473], ["Si", 0.8337, 0.9995, 0.4476], ["Si", 0.6669, 0.1665, 0.4474], ["Si", 0.8326, 0.4996, 0.4474], ["Si", 0.9999, 0.8333, 0.4477], ["Si", 0.9993, 0.3324, 0.4472], ["C", 0.1667, 0.5, 0.4357], ["C", 0.3333, 0.8333, 0.4357], ["C", 0.1667, 1.0, 0.4357], ["C", 0.3333, 0.3333, 0.4357], ["C", 0.5, 0.6667, 0.4357], ["C", 0.5, 0.1667, 0.4357], ["C", 0.6667, 0.5, 0.4357], ["C", 0.8333, 0.8333, 0.4357], ["C", 0.6667, 1.0, 0.4357], ["C", 0.8333, 0.3333, 0.4357], ["C", 0.0, 0.6667, 0.4357], ["C", 0.0, 0.1667, 0.4357], ["Si", 0.1667, 0.5, 0.4017], ["Si", 0.3333, 0.8333, 0.4017], ["Si", 0.1667, 1.0, 0.4017], ["Si", 0.3333, 0.3333, 0.4017], ["Si", 0.5, 0.6667, 0.4017], ["Si", 0.5, 0.1667, 0.4017], ["Si", 0.6667, 0.5, 0.4017], ["Si", 0.8333, 0.8333, 0.4017], ["Si", 0.6667, 1.0, 0.4017], ["Si", 0.8333, 0.3333, 0.4017], ["Si", 0.0, 0.6667, 0.4017], ["Si", 0.0, 0.1667, 0.4017], ["C", 0.1667, 0.6667, 0.3904], ["C", 0.3333, 0.0, 0.3904], ["C", 0.1667, 0.1667, 0.3904], ["C", 0.3333, 0.5, 0.3904], ["C", 0.5, 0.8333, 0.3904], ["C", 0.5, 0.3333, 0.3904], ["C", 0.6667, 0.6667, 0.3904], ["C", 0.8333, 0.0, 0.3904], ["C", 0.6667, 0.1667, 0.3904], ["C", 0.8333, 0.5, 0.3904], ["C", 0.0, 0.8333, 0.3904], ["C", 0.0, 0.3333, 0.3904], ["Si", 0.1667, 0.6667, 0.3565], ["Si", 0.3333, 0.0, 0.3565], ["Si", 0.1667, 0.1667, 0.3565], ["Si", 0.3333, 0.5, 0.3565], ["Si", 0.5, 0.8333, 0.3565], ["Si", 0.5, 0.3333, 0.3565], ["Si", 0.6667, 0.6667, 0.3565], ["Si", 0.8333, 0.0, 0.3565], ["Si", 0.6667, 0.1667, 0.3565], ["Si", 0.8333, 0.5, 0.3565], ["Si", 0.0, 0.8333, 0.3565], ["Si", 0.0, 0.3333, 0.3565], ["C", 1.0, 0.5, 0.3453], ["C", 0.1667, 0.8333, 0.3453], ["C", 0.0, 0.0, 0.3453], ["C", 0.1667, 0.3333, 0.3453], ["C", 0.3333, 0.6667, 0.3453], ["C", 0.3333, 0.1667, 0.3453], ["C", 0.5, 0.5, 0.3453], ["C", 0.6667, 0.8333, 0.3453], ["C", 0.5, 1.0, 0.3453], ["C", 0.6667, 0.3333, 0.3453], ["C", 0.8333, 0.6667, 0.3453], ["C", 0.8333, 0.1667, 0.3453], ["Si", 1.0, 0.5, 0.3113], ["Si", 0.1667, 0.8333, 0.3113], ["Si", 0.0, 0.0, 0.3113], ["Si", 0.1667, 0.3333, 0.3113], ["Si", 0.3333, 0.6667, 0.3113], ["Si", 0.3333, 0.1667, 0.3113], ["Si", 0.5, 0.5, 0.3113], ["Si", 0.6667, 0.8333, 0.3113], ["Si", 0.5, 1.0, 0.3113], ["Si", 0.6667, 0.3333, 0.3113], ["Si", 0.8333, 0.6667, 0.3113], ["Si", 0.8333, 0.1667, 0.3113], ["C", 0.1667, 0.6667, 0.2999], ["C", 0.3333, 0.0, 0.2999], ["C", 0.1667, 0.1667, 0.2999], ["C", 0.3333, 0.5, 0.2999], ["C", 0.5, 0.8333, 0.2999], ["C", 0.5, 0.3333, 0.2999], ["C", 0.6667, 0.6667, 0.2999], ["C", 0.8333, 0.0, 0.2999], ["C", 0.6667, 0.1667, 0.2999], ["C", 0.8333, 0.5, 0.2999], ["C", 0.0, 0.8333, 0.2999], ["C", 0.0, 0.3333, 0.2999], ["H", 0.1667, 0.6667, 0.2807], ["H", 0.3333, 0.0, 0.2807], ["H", 0.1667, 0.1667, 0.2807], ["H", 0.3333, 0.5, 0.2807], ["H", 0.5, 0.8333, 0.2807], ["H", 0.5, 0.3333, 0.2807], ["H", 0.6667, 0.6667, 0.2807], ["H", 0.8333, 0.0, 0.2807], ["H", 0.6667, 0.1667, 0.2807], ["H", 0.8333, 0.5, 0.2807], ["H", 0.0, 0.8333, 0.2807], ["H", 0.0, 0.3333, 0.2807], ["Si", 0.0002, 0.4996, 0.0075], ["Si", 0.1622, 0.8287, 0.9998], ["Si", 0.9993, 0.0039, 0.0079], ["Si", 0.172, 0.341, 0.9991], ["Si", 0.336, 0.67, 0.999], ["Si", 0.3219, 0.1539, 0.9984], ["Si", 0.498, 0.4988, 0.9963], ["Si", 0.6682, 0.8313, 0.9973], ["Si", 0.5032, 0.0008, 0.9995], ["Si", 0.6655, 0.3308, 0.997], ["Si", 0.8274, 0.6666, 0.9994], ["Si", 0.8332, 0.1683, 0.9991], ["C", 0.1671, 0.6668, 0.0121], ["C", 0.3306, 0.9947, 0.011], ["C", 0.1669, 0.1711, 0.0118], ["C", 0.3366, 0.5034, 0.0106], ["C", 0.5035, 0.8341, 0.0106], ["C", 0.4953, 0.3284, 0.0084], ["C", 0.6628, 0.6636, 0.0105], ["C", 0.8306, 0.0004, 0.0113], ["C", 0.6685, 0.1693, 0.0109], ["C", 0.8315, 0.5002, 0.0106], ["C", 0.9976, 0.8339, 0.0114], ["C", 0.0012, 0.3329, 0.0115], ["Si", 0.1684, 0.6675, 0.0459], ["Si", 0.3335, 0.9993, 0.0447], ["Si", 0.1682, 0.1687, 0.0458], ["Si", 0.3352, 0.5013, 0.0444], ["Si", 0.5011, 0.8327, 0.0444], ["Si", 0.499, 0.3318, 0.0435], ["Si", 0.6643, 0.6655, 0.0443], ["Si", 0.8309, 0.9993, 0.0456], ["Si", 0.6664, 0.1673, 0.0445], ["Si", 0.8314, 0.4992, 0.0454], ["Si", 0.9995, 0.8331, 0.0458], ["Si", 0.0003, 0.3328, 0.0458], ["C", 0.1667, 0.5, 0.0564], ["C", 0.3333, 0.8333, 0.0564], ["C", 0.1667, 1.0, 0.0564], ["C", 0.3333, 0.3333, 0.0564], ["C", 0.5, 0.6667, 0.0564], ["C", 0.5, 0.1667, 0.0564], ["C", 0.6667, 0.5, 0.0564], ["C", 0.8333, 0.8333, 0.0564], ["C", 0.6667, 1.0, 0.0564], ["C", 0.8333, 0.3333, 0.0564], ["C", 0.0, 0.6667, 0.0564], ["C", 0.0, 0.1667, 0.0564], ["Si", 0.1667, 0.5, 0.0904], ["Si", 0.3333, 0.8333, 0.0904], ["Si", 0.1667, 1.0, 0.0904], ["Si", 0.3333, 0.3333, 0.0904], ["Si", 0.5, 0.6667, 0.0904], ["Si", 0.5, 0.1667, 0.0904], ["Si", 0.6667, 0.5, 0.0904], ["Si", 0.8333, 0.8333, 0.0904], ["Si", 0.6667, 1.0, 0.0904], ["Si", 0.8333, 0.3333, 0.0904], ["Si", 0.0, 0.6667, 0.0904], ["Si", 0.0, 0.1667, 0.0904], ["C", 0.1667, 0.6667, 0.1018], ["C", 0.3333, 0.0, 0.1018], ["C", 0.1667, 0.1667, 0.1018], ["C", 0.3333, 0.5, 0.1018], ["C", 0.5, 0.8333, 0.1018], ["C", 0.5, 0.3333, 0.1018], ["C", 0.6667, 0.6667, 0.1018], ["C", 0.8333, 0.0, 0.1018], ["C", 0.6667, 0.1667, 0.1018], ["C", 0.8333, 0.5, 0.1018], ["C", 0.0, 0.8333, 0.1018], ["C", 0.0, 0.3333, 0.1018], ["Si", 0.1667, 0.6667, 0.1357], ["Si", 0.3333, 0.0, 0.1357], ["Si", 0.1667, 0.1667, 0.1357], ["Si", 0.3333, 0.5, 0.1357], ["Si", 0.5, 0.8333, 0.1357], ["Si", 0.5, 0.3333, 0.1357], ["Si", 0.6667, 0.6667, 0.1357], ["Si", 0.8333, 0.0, 0.1357], ["Si", 0.6667, 0.1667, 0.1357], ["Si", 0.8333, 0.5, 0.1357], ["Si", 0.0, 0.8333, 0.1357], ["Si", 0.0, 0.3333, 0.1357], ["C", 1.0, 0.5, 0.1469], ["C", 0.1667, 0.8333, 0.1469], ["C", 0.0, 0.0, 0.1469], ["C", 0.1667, 0.3333, 0.1469], ["C", 0.3333, 0.6667, 0.1469], ["C", 0.3333, 0.1667, 0.1469], ["C", 0.5, 0.5, 0.1469], ["C", 0.6667, 0.8333, 0.1469], ["C", 0.5, 1.0, 0.1469], ["C", 0.6667, 0.3333, 0.1469], ["C", 0.8333, 0.6667, 0.1469], ["C", 0.8333, 0.1667, 0.1469], ["Si", 1.0, 0.5, 0.1809], ["Si", 0.1667, 0.8333, 0.1809], ["Si", 0.0, 0.0, 0.1809], ["Si", 0.1667, 0.3333, 0.1809], ["Si", 0.3333, 0.6667, 0.1809], ["Si", 0.3333, 0.1667, 0.1809], ["Si", 0.5, 0.5, 0.1809], ["Si", 0.6667, 0.8333, 0.1809], ["Si", 0.5, 1.0, 0.1809], ["Si", 0.6667, 0.3333, 0.1809], ["Si", 0.8333, 0.6667, 0.1809], ["Si", 0.8333, 0.1667, 0.1809], ["C", 0.1667, 0.6667, 0.1922], ["C", 0.3333, 0.0, 0.1922], ["C", 0.1667, 0.1667, 0.1922], ["C", 0.3333, 0.5, 0.1922], ["C", 0.5, 0.8333, 0.1922], ["C", 0.5, 0.3333, 0.1922], ["C", 0.6667, 0.6667, 0.1922], ["C", 0.8333, 0.0, 0.1922], ["C", 0.6667, 0.1667, 0.1922], ["C", 0.8333, 0.5, 0.1922], ["C", 0.0, 0.8333, 0.1922], ["C", 0.0, 0.3333, 0.1922], ["H", 0.1667, 0.6667, 0.2114], ["H", 0.3333, 0.0, 0.2114], ["H", 0.1667, 0.1667, 0.2114], ["H", 0.3333, 0.5, 0.2114], ["H", 0.5, 0.8333, 0.2114], ["H", 0.5, 0.3333, 0.2114], ["H", 0.6667, 0.6667, 0.2114], ["H", 0.8333, 0.0, 0.2114], ["H", 0.6667, 0.1667, 0.2114], ["H", 0.8333, 0.5, 0.2114], ["H", 0.0, 0.8333, 0.2114], ["H", 0.0, 0.3333, 0.2114], ["O", 0.521, 0.9778, 0.5803], ["Sr", 0.2689, 0.6494, 0.8369], ["O", 0.6457, 0.8219, 0.5218], ["Sr", 0.7642, 0.0068, 0.5921], ["O", 0.0945, 0.6961, 0.6899], ["Sr", 0.7846, 0.6949, 0.6103], ["O", 0.2223, 0.3237, 0.9152], ["O", 0.7835, 0.3611, 0.5726], ["O", 0.8503, 0.1748, 0.9707], ["O", 0.5342, 0.6467, 0.905], ["O", 0.3413, 0.5182, 0.683], ["O", 0.9372, 0.8279, 0.5762], ["Sr", 0.9682, 0.3877, 0.6011], ["O", 0.3563, 0.7037, 0.6332], ["O", 0.1707, 0.8232, 0.5227], ["O", 0.1078, 0.8055, 0.8678], ["Sr", 0.3524, 0.9297, 0.7738], ["Sr", 0.4089, 0.6463, 0.539], ["Sr", 0.6747, 0.1611, 0.941], ["O", 0.188, 0.2438, 0.6323], ["O", 0.3229, 0.6826, 0.9706], ["Sr", 0.3991, 0.2761, 0.6574], ["O", 0.5672, 0.4984, 0.6331], ["O", 0.4275, 0.8815, 0.8541], ["Sr", 0.8496, 0.6303, 0.6739], ["Sr", 0.0057, 0.6569, 0.5515], ["O", 0.7274, 0.3773, 0.694], ["O", 0.3504, 0.9402, 0.7302], ["Ca", 0.4994, 0.1198, 0.7026], ["O", 0.1078, 0.4151, 0.8648], ["O", 0.1741, 0.5042, 0.7331], ["O", 0.3506, 0.2009, 0.5789], ["O", 0.6624, 0.3222, 0.5214], ["Sr", 0.1272, 0.936, 0.7111], ["Sr", 0.113, 0.0459, 0.5997], ["Ca", 0.6761, 0.16, 0.5436], ["O", 0.2693, 0.1142, 0.9707], ["O", 0.4978, 0.5012, 0.967], ["O", 0.824, 0.6607, 0.5233], ["Sr", 0.5371, 0.6688, 0.6565], ["O", 0.3394, 0.1675, 0.5223], ["Ca", 0.8343, 0.8523, 0.5426], ["Sr", 0.3251, 0.5577, 0.9357], ["O", 0.2156, 0.6956, 0.9187], ["O", 0.8786, 0.8565, 0.6873], ["O", 0.8912, 0.6958, 0.9216], ["Sr", 0.1511, 0.4989, 0.775], ["Sr", 0.3296, 0.7275, 0.7081], ["O", 0.8683, 0.0183, 0.8648], ["Sr", 0.9972, 0.9062, 0.9523], ["Sr", 0.106, 0.1044, 0.7755], ["Sr", 0.7733, 0.278, 0.6585], ["Sr", 0.3929, 0.2675, 0.9395], ["O", 0.0132, 0.8479, 0.6332], ["Sr", 0.5723, 0.2027, 0.6017], ["Sr", 0.6197, 0.4566, 0.5487], ["O", 0.2877, 0.0801, 0.7948], ["O", 0.8325, 0.6699, 0.9707], ["Ca", 0.9897, 0.2098, 0.8941], ["O", 0.9171, 0.34, 0.9195], ["O", 0.263, 0.2107, 0.8483], ["O", 0.1818, 0.3597, 0.522], ["O", 0.6863, 0.345, 0.9681], ["Ca", 0.0161, 0.3556, 0.5465], ["O", 0.0146, 0.0102, 0.5221], ["O", 0.4889, 0.5011, 0.521], ["O", 0.7278, 0.8666, 0.629], ["O", 0.0079, 0.5065, 0.5212], ["O", 0.0148, 0.1905, 0.5762], ["Sr", 0.9432, 0.5549, 0.9486], ["O", 0.1794, 0.5806, 0.5729], ["Sr", 0.8248, 0.018, 0.7075], ["Sr", 0.1537, 0.423, 0.6542], ["O", 0.849, 0.1732, 0.5224], ["Sr", 0.6045, 0.8127, 0.866], ["Ca", 0.0214, 0.2333, 0.9429], ["O", 0.0399, 0.0833, 0.7343], ["Sr", 0.9712, 0.4492, 0.7076], ["O", 0.1323, 0.8002, 0.9713], ["Ca", 0.6754, 0.674, 0.9405], ["Sr", 0.9414, 0.8661, 0.8893], ["Sr", 0.3517, 0.4318, 0.8787], ["Ca", 0.3896, 0.7342, 0.5928], ["O", 0.9568, 0.0309, 0.9207], ["O", 0.6949, 0.8388, 0.9689], ["O", 0.9766, 0.2495, 0.6847], ["Sr", 0.3728, 0.4115, 0.6012], ["O", 0.4502, 0.5793, 0.8411], ["Sr", 0.954, 0.0114, 0.6522], ["O", 0.5106, 0.01, 0.971], ["Sr", 0.2116, 0.3127, 0.7113], ["Sr", 0.0245, 0.5569, 0.8914], ["Sr", 0.5602, 0.9577, 0.6437], ["Ca", 0.3254, 0.8715, 0.9488], ["Sr", 0.3284, 0.8995, 0.8918], ["O", 0.4322, 0.0763, 0.9226], ["O", 0.5807, 0.9611, 0.6875], ["Sr", 0.3382, 0.9952, 0.5493], ["O", 0.4978, 0.9874, 0.5218], ["O", 0.1779, 0.3479, 0.9705], ["Sr", 0.383, 0.3648, 0.8171], ["O", 0.5063, 0.1444, 0.644], ["O", 0.2436, 0.7135, 0.7952], ["O", 0.1524, 0.3103, 0.7979], ["O", 0.9717, 0.4994, 0.6421], ["Ca", 0.1809, 0.1891, 0.5446], ["Sr", 0.2619, 0.9852, 0.838], ["Sr", 0.0403, 0.2104, 0.8393], ["O", 0.5194, 0.6301, 0.577], ["O", 0.7731, 0.1709, 0.6203], ["O", 0.3113, 0.1578, 0.6951], ["Sr", 0.1568, 0.7474, 0.6461]]}, "definitions": "The barrier for holes is the channel's valence edge less the insulator's, and that for electrons is the insulator's conduction edge less the channel's. By our own rule, the glass's valence edge passes over one filled level for every 20 anions, which in oxides usually puts it 0.2 to 0.7 eV under the highest, and with nitrogen can put it further. Its conduction edge passes over up to as many empty levels that are spread over fewer than ten atoms.", "run_times": ["r²SCAN and HSE06 on the channel's crystal (8 atoms): 8 s on 16 vCPUs (Intel Xeon).", "melt, quench and vibrations of the glass with PET-MAD, 6 runs (100 atoms): 1,116 to 1,822 s each on 4 vCPUs (AMD EPYC).", "r²SCAN relaxation of the glass in the DFT code, 6 runs (100 atoms): 267 to 800 s each on 16 vCPUs (Intel Xeon).", "levels of the glass in the DFT code, once with HSE06 and twice with dielectric-dependent PBE0, 6 runs (100 atoms): 283 to 463 s each on 16 vCPUs (AMD EPYC, Intel Xeon).", "melt and quench of the insulator on the channel with PET-MAD, 10 runs (280 atoms): 740 to 1,769 s each on 16 vCPUs (AMD EPYC, Intel Xeon).", "r²SCAN relaxation of the stack in the DFT code, 10 runs (376 atoms): 290 to 1,517 s each on 16 vCPUs (AMD EPYC, Intel Xeon)."]}